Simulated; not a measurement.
{"material": "amorphous In₇₀Hf₃₀ oxide", "nominal_atomic_percent": {"Hf": 11.32, "In": 26.42, "O": 62.26}, "how_its_cells_were_made": "The learned potential PET-MAD-S 1.6 cooled 6 melts of about 98 atoms (starting temperature 4300 to 4500 K) at 94 to 300 K/ps, with its pressure corrected to DFT's, to 45% of their starting temperature, and then to 300 K in a few ps. VASP, in r²SCAN+rVV10 without spin, then relaxed each glass's atoms and volume at 0 K. Springs kept the hot anions from pairing. So fast a quench leaves more disorder than a real glass has, and the composition may really crystallise or unmix.", "cell": "Number 1 of 6. One cell's values scatter about the glass's.", "atoms_in_the_cell": {"Hf": 11, "In": 26, "O": 61}, "structure": {"method": "A learned potential's quench, last relaxed in r²SCAN+rVV10 by our DFT code.", "cubic_cell_side_angstrom": 10.816, "positions_angstrom": {"Hf": [[4.45, 3.91, 6.65], [8.82, 10.02, 0.8], [2.33, 3.42, 3.79], [4.23, 9.36, 10.5], [8.79, 8.34, 8.72], [5.8, 5.65, 3.91], [7.26, 5.0, 9.05], [3.89, 6.13, 9.62], [8.99, 2.17, 9.37], [0.49, 8.43, 5.79], [9.57, 4.67, 4.34]], "In": [[6.79, 6.89, 0.82], [0.31, 2.11, 6.03], [5.44, 1.81, 4.02], [5.75, 0.42, 7.58], [3.05, 6.4, 5.05], [8.61, 10.8, 6.51], [5.92, 1.42, 0.09], [2.89, 8.68, 7.89], [0.82, 0.26, 8.67], [7.48, 3.12, 6.17], [10.35, 5.3, 10.52], [0.04, 7.34, 2.55], [3.01, 0.1, 5.67], [5.92, 9.11, 3.39], [1.04, 8.62, 10.71], [7.76, 3.78, 1.4], [0.39, 2.24, 1.23], [4.08, 3.86, 1.39], [5.98, 7.94, 6.98], [10.51, 5.3, 7.49], [0.23, 10.49, 3.31], [3.24, 7.04, 2.02], [3.33, 0.1, 2.31], [8.27, 1.18, 3.32], [8.4, 7.42, 4.52], [2.28, 3.04, 9.26]], "O": [[1.96, 1.6, 4.74], [8.54, 3.29, 3.36], [7.28, 9.65, 7.75], [9.88, 0.67, 4.88], [4.89, 7.71, 0.65], [9.38, 6.03, 2.94], [9.96, 1.16, 7.71], [7.17, 1.18, 5.12], [2.39, 7.49, 9.55], [4.52, 7.45, 3.69], [9.08, 4.13, 8.71], [6.94, 7.24, 2.89], [4.56, 10.65, 4.01], [9.7, 8.95, 6.91], [7.65, 10.02, 2.48], [10.54, 9.17, 1.57], [6.03, 4.84, 2.01], [7.13, 3.09, 10.19], [4.39, 9.72, 6.74], [10.31, 6.37, 5.69], [6.58, 1.98, 2.08], [9.64, 3.38, 0.46], [1.86, 1.87, 7.56], [3.81, 2.24, 2.84], [0.94, 4.63, 9.04], [7.93, 8.47, 10.65], [7.63, 5.48, 4.95], [10.06, 8.61, 4.14], [7.48, 6.84, 8.08], [1.43, 9.93, 6.99], [4.95, 6.07, 5.98], [1.47, 0.64, 1.97], [10.06, 6.83, 8.89], [4.75, 7.94, 8.74], [5.74, 5.64, 10.12], [2.77, 4.32, 5.63], [6.91, 8.66, 5.24], [3.66, 4.53, 8.4], [9.52, 3.63, 6.21], [7.52, 1.64, 7.75], [9.74, 0.83, 1.95], [1.98, 7.29, 6.58], [5.0, 10.5, 1.19], [0.63, 6.71, 0.71], [3.23, 5.54, 0.54], [5.22, 0.04, 9.5], [1.69, 9.56, 4.49], [6.3, 4.15, 7.53], [3.91, 2.53, 10.61], [5.75, 3.7, 4.88], [1.74, 6.79, 3.51], [1.75, 3.66, 1.87], [4.6, 1.84, 6.42], [3.8, 4.96, 3.34], [2.72, 8.98, 1.27], [8.14, 0.7, 10.48], [0.42, 3.61, 4.31], [0.37, 1.85, 9.97], [10.22, 9.65, 9.73], [8.24, 5.58, 0.13], [2.46, 10.08, 9.63]]}}, "density": {"method": "The volume that VASP's r²SCAN+rVV10 gave after the learned potential's quench.", "known_error": "It was 4% from the measured density (root mean square) in 45 oxide glasses and dense films.", "g_per_cm3": 7.78}, "thermal_conductivity": {"method": "Calculated by the harmonic theory of Allen and Feldman, in r²SCAN+rVV10 without spin, by our plane-wave PAW DFT code. That relaxed the cell's atoms again at its volume, to 0.003 eV/Å, and found its force constants by perturbation theory, at 500 eV and Γ. They were interpolated to 4×4×4 wavevectors, with the long-ranged forces of the Born charges. A mode's diffusivity sums its couplings to the others by the heat flux, and we gave that sum's delta function a Gaussian's standard deviation of 1 meV, which is four spacings of the lower half of the modes. The modes have Bose–Einstein statistics, and the structure is frozen at every temperature. Anharmonicity, the long free paths of sound waves, any electrons' heat and a film's interfaces are left out.", "known_error": "It usually reads low, and it failed its check on films. For about 55 bulk oxide glasses at room temperature, it gave a median 0.8 of the measured value, and 0.65 to 1.1 for eight in ten. About a quarter of those were measured as diffusivities, which we multiplied by our own heat capacities. For 19 oxide and nitride films the median was 0.8 too, but that range was 0.5 to 1.6, and it predicted the changes between one laboratory's films no better than assuming none. In–Zn and In–Ga–Zn oxides read 0.45 to 0.75, and no oxide of Hf or Zr could be checked. Other temperatures are nearly unchecked, and the cold values can be much lower still, as Si₃N₄'s was at 100 K.", "at_300_k_w_per_m_k": 0.832, "along_x_y_and_z_at_300_k_w_per_m_k": [0.85, 0.81, 0.835], "by_temperature_w_per_m_k": {"100 K": 0.442, "150 K": 0.596, "200 K": 0.705, "250 K": 0.78, "300 K": 0.832, "400 K": 0.893, "500 K": 0.926, "600 K": 0.945}}, "dielectric_response": {"method": "Perturbation theory in r²SCAN+rVV10 by our DFT code, on a shifted 2×2×2 mesh, with the ions' part from the harmonic modes at Γ. One soft mode can dominate that part in a cell.", "known_error": "These weren't themselves checked against measurements. In 356 oxide cells both constants were a median 2% above those of a method in VASP, whose static constant erred by about 25% against measured oxides. That one was 1.6 to 1.8 times too high for five of nine films with much La or Zr, and only 0.4 to 0.6 of the four highest measured constants, those of Nb₂O₅, SrTa₂O₆, LaLuO₃ and a bismuth borate.", "electronic_dielectric_constant": 4.44, "static_dielectric_constant": 18.0, "mean_born_charges_e": {"Hf": 4.94, "In": 3.34, "O": -2.31}}, "notes_on_the_results": {"remarks": ["1 of the 6 melts showed Bragg peaks at first, and ended amorphous only when cooled again, faster."]}, "run_times": ["r²SCAN+rVV10 relaxation, perturbation theory with a field and Allen–Feldman sums in our DFT code (98 atoms): 586 s on 16 vCPUs (AMD EPYC)."]}